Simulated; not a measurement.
{"formula": "Y2Cu3Zn", "space_group": "Fmmm", "property": "optical response and colour of a metal", "method": {"name": "r²SCAN", "program": "dft", "known_error": "In our tests on 21 metals, its reflectance near 633 nm missed the measured one by 4 percentage points in the median, but by 19 to 28 in copper, TiN and AuAl₂, and in an earlier test by 38 in VN."}, "notes": ["The spectrum is that of independent particles, without local fields or spin–orbit coupling. The free electrons' damping isn't calculated, but taken as 0.1 eV. The transitions between bands are smeared by 0.1 eV, and their lifetimes, which would smooth peaks and dips, are left out.", "A reflectance is a flat surface's at normal incidence, and the colour is that of its mirror reflection in daylight. They and ε are means over polarisations. The film is free-standing and has that mean ε, and the sunlight is AM1.5G. The sphere is far smaller than the wavelength, and a value for a range is a mean over photon energy.", "r²SCAN puts the filled d bands of Cu too high, so any transitions from them begin too low, in a true metal by some tenths of an eV.", "The lowest plasmon is taken as the first energy at which ε₁ rises through zero with an ε₂ under 2, or under 5 if that zero is sharp. The strongest peak of energy loss can lie far higher. Over 8 eV ε₁ often grazes zero, so the plasmon can be many eV wide, and another zero could have counted. Its energy hasn't been tested against measurement."], "caution": "The crystal's structure or ground state is in some doubt; see the notes after the results.", "structure": {"cell": {"a": 7.234, "b": 8.473, "c": 14.653}, "sites": [["Y", "8f", 0.25, 0.25, 0.25], ["Y", "8g", 0.2454, 0, 0], ["Cu", "8i", 0, 0, 0.1659], ["Cu", "16m", 0, 0.2497, 0.0832], ["Zn", "8i", 0, 0, 0.3336]], "relaxed_in": "r²SCAN", "starting_structure": "a calculated one from the Alexandria database"}, "values": {"unscreened_plasma_energy_of_free_electrons_eV": 5.15, "least_unscreened_plasma_energy_over_polarisations_eV": 4.7, "polarisation_of_plasmon_and_onset": "along c", "lowest_plasmon_eV": 12.66, "interband_onset_eV": null, "reflectance_percent": {"450 nm": 44, "550 nm": 75, "633 nm": 79, "650 nm": 79}, "permittivity_at_633_nm": {"ε1": -14, "ε2": 8.2}, "interband_ε2": {"0.5 eV": 67, "0.75 eV": 63, "1 eV": 36, "1.25 eV": 24, "1.5 eV": 18, "2 eV": 7.3, "3 eV": 6.7, "5 eV": 4.7}, "plasmonic_quality_−ε1/ε2_at_633_nm": 1.7, "colour_CIELAB": {"L*": 89, "a*": -4, "b*": 25, "C*": 26}, "sunlight_absorbed_by_an_opaque_piece_percent": 27, "daylight_through_a_10_nm_film_percent": 48, "width_of_hyperbolic_range_eV": 0.0, "absorption_of_a_small_sphere_in_water_um2_per_um3": {"400 to 700 nm": 34, "700 to 1350 nm": 3.2}, "mean_interband_ε2_from_800_to_2500_nm": 40}, "ground_state": {"method": "r²SCAN", "program": "dft", "energy_above_hull_meV_per_atom": 23, "magnetic_order": "none"}, "notes_on_the_results": {"notes": ["The free electrons' plasma energy is 5.15 eV (4.7 along a, 5.2 along b and 5.5 along c). The plasmon is given for light polarised along c, where the crystal conducts best. That polarisation's ε₁ first rises through zero at 3.88 eV, but with an ε₂ of 4.9 that is too damped to count as a plasmon. With such a loss a zero counts only if its width is under a fifth of its energy, and this one's width is 3.88 eV. The lowest zero that is sharp, or has little loss, is the plasmon at 12.66 eV.", "Up to 8 eV, the mean ε₂ of the transitions between bands has local peaks of 6.8 at 3.1 eV and 6.5 at 5.9 eV. For light polarised along c, the ε₂ of the transitions between bands is already over 1 at 0.3 eV, the lowest energy that is looked at, so no onset is given. A clear window, in which it stays under 1 just above the plasmon, is looked for only where the plasmon lies under 5 eV.", "At 633 nm, by axis, ε is −12 + 13i along a, −15 + 5.9i along b and −15 + 6.1i along c. Depending on the polarisation, it reflects 69% along a, 84% along b and 84% along c, a contrast of 15 points.", "Between 0.5 and 5 eV, a small sphere of it in water absorbs with its most prominent peak at 2.56 eV, where its cross-section for each volume is 61 μm² per μm³ and ε is −4.0 + 3.8i for the polarisation that absorbs most. By 5 eV that cross-section has risen further, to 84. The sphere's plasmon needs ε₁ near −3.5 and a small ε₂.", "From 3.84 eV to 4.41 eV, ε₁ is negative for one polarisation and positive for another, and that is the widest of several such stretches. But to count as hyperbolic it has to be larger in size than ε₂ in both, and no such range is 0.05 eV wide. Within that stretch it comes nearest at 4.16 eV, where ε is −2.4 + 6.5i along a, 0.81 + 5.5i along b and 0.59 + 5.4i along c.", "The remaining notes are on the crystal's structure and ground state.", "Another structure of this formula, one from Alexandria in space group Cm, lies 16 meV per atom below the crystal."]}, "run_times": {"this_property": ["r²SCAN single point with independent-particle optics (12 atoms, 252 k-points, 180 bands, k·p interpolation between the k-points): 6.6 min on 4 vCPUs (Intel Xeon)."]}}